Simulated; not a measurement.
{"title": "The residual resistivity of Ni3Al (L12) with vacancies on sites of Ni, 2.9 for each 100 of all its sites, which is 4% of its Ni sites", "composition, at.%": {"Al": 25.7, "Ni": 74.3}, "the perfect crystal": "Ni3Al (L12), Pm-3m (221)", "series": ["The residual resistivity of Ni3Al (L12) with vacancies on sites of Ni", "The residual resistivity of Ni3Al (L12) with defects, about 3 for each 100 of all the crystal's sites", "The residual resistivity of aluminides with vacancies on sites of the other element, about 3 for each 100 of all the crystal's sites"], "method": "The Kubo–Greenwood formula, summed by our own script on the levels and velocities of plane-wave PAW DFT in VASP 6.6.1, in PBEsol, r²SCAN and LDA, all on structures that PBEsol relaxed at 400 eV on 2×2×2 k-points. Each method has one self-consistent run on each cell, on 8 other inequivalent k-points, at 400 eV, with a Gaussian smearing of 0.1 eV and the PBE PAW datasets Al and Ni. The moments are collinear and began parallel, but were free to turn over, and no other magnetic order was tried. Each spin's resistivity is fitted alone, and the two are combined in parallel, as if no spin flipped. PBEsol comes first, since r²SCAN tends to overestimate metals' moments. Since weak moments are easily lost, each run's charge first settled without spin, and moments of 0.4 μB on each Ni then had 20 steps of plain mixing, before Pulay's. The atoms' relaxation lacked that care, and may have had smaller moments or none. A periodic cell conducts perfectly by itself, so each one's conductivity, as a mean over directions, was summed with an added scattering rate η of 0.1 to 0.5 eV (a Lorentzian's half width), and fitted to 1/(ρ + aη) + cη. The result is the cells' mean ρ, and the extrapolation is our own. The atoms are at rest, so it leaves out phonons, as well as grain boundaries, surfaces, spin–orbit coupling and localisation beyond the cell.", "structures found by": "Three supercells of different shapes each had 52 Al and 156 Ni sites. In each, 6 random Ni atoms were taken out. Each cell was shaken and relaxed on the learned potential PET-MAD, and PBEsol then relaxed its atoms and its cell. The disorder is frozen in, and wasn't annealed. We didn't calculate whether the crystal would hold so much, or would hold it in this form, so a real film may instead have other defects, clusters or a second phase.", "our tests": "We compared about 680 of our results with about 3 defects for each 100 sites, in PBEsol, with the dilute limit by another method and program, which they needn't match exactly. In hosts with ample carriers, about 530 defects with no spin gave a median of 0.99 times that limit, with four fifths between 0.78 and 1.22 times, and all between 0.3 and 2.5. Another 70 weak scatterers, whose limit is under 5 µΩ·cm, gave 0.8 to 2.3 times, and 34 that were run with spin 0.2 to 1.9. In semimetals and other hosts with few carriers, 46 gave 0.1 to 3.3 times. That leaves out the cases that we call unresolved and ten whose guests lay in another place, and no larger amount was compared. The functionals share these errors, so their spread is no bound on them.", "lab check": "This method narrowly passed its lab check on crystals. r²SCAN (or PBEsol, for three with moments) was off by a factor of 1.32 on average, where our limit for passing is 1.35, against the measured residual resistivities of 21 crystals with 2 to 26% of vacancies or solutes. It gave 0.6 to 1.3 times the measured value, but 3.5 times for one nitride whose perfect crystal is unstable. It put in the right order all ten pairs that differ only in amount, and whose measured values differ by over 20%. None had interstitials or exchanged atoms, and none was of NiAl, TiN, Ru, Mo, Rh or Ir.", "doubts": ["Its moments began parallel, and its electrons' spins never flip. Unaligned moments or spin–orbit coupling could raise the value. r²SCAN tends to overestimate metals' moments.", "Some of these results are doubtful; see the notes after them."], "the methods' range, as % of their mean": 6, "the first cell": {"vectors, Å": [[0.0, -10.478, -7.052], [0.002, -6.984, 10.576], [-13.999, 0.001, -0.002]], "atoms, Å": [["Al", -10.5, -14.03, -0.03], ["Al", -10.5, -13.97, 3.52], ["Al", -10.5, -10.49, -3.52], ["Al", -10.5, -10.48, -0.01], ["Al", -10.5, -10.46, 3.51], ["Al", -10.53, -10.41, 7.03], ["Al", -10.54, -6.94, -3.53], ["Al", -10.5, -6.97, -0.02], ["Al", -10.45, -6.9, 3.55], ["Al", -10.49, -7.02, 7.03], ["Al", -10.51, -3.49, -0.01], ["Al", -10.46, -3.58, 3.57], ["Al", -10.5, -0.01, 0.01], ["Al", -6.99, -13.98, 0.02], ["Al", -7.01, -13.97, 3.53], ["Al", -7.01, -10.49, -3.52], ["Al", -7.01, -10.48, -0.01], ["Al", -7.01, -10.46, 3.52], ["Al", -7.04, -10.42, 7.04], ["Al", -7.01, -6.97, -3.53], ["Al", -7.01, -6.98, -0.03], ["Al", -7.05, -6.92, 3.52], ["Al", -7.03, -7.03, 7.07], ["Al", -7.01, -3.5, -0.01], ["Al", -7.04, -3.56, 3.53], ["Al", -7.0, -10.49, -7.04], ["Al", -3.5, -13.98, 0.01], ["Al", -3.49, -13.96, 3.54], ["Al", -3.5, -10.48, -3.52], ["Al", -3.5, -10.47, 0.0], ["Al", -3.5, -10.47, 3.52], ["Al", -3.46, -10.43, 7.04], ["Al", -3.49, -6.97, -3.53], ["Al", -3.5, -6.98, -0.02], ["Al", -3.5, -6.98, 3.52], ["Al", -3.46, -7.03, 7.05], ["Al", -3.5, -3.5, 0.0], ["Al", -3.5, -3.51, 3.53], ["Al", -3.5, -10.48, -7.04], ["Al", -14.0, -13.98, 0.0], ["Al", -13.99, -13.97, 3.52], ["Al", -13.99, -10.49, -3.52], ["Al", -13.99, -10.48, -0.01], ["Al", -13.98, -10.46, 3.51], ["Al", -13.96, -10.42, 7.04], ["Al", -13.96, -6.94, -3.53], ["Al", -13.99, -6.97, -0.01], ["Al", -14.0, -6.98, 3.52], ["Al", -0.01, -7.07, 7.05], ["Al", -13.99, -3.49, 0.01], ["Al", 0.0, -3.51, 3.54], ["Al", -13.99, -0.01, 0.01], ["Ni", -10.5, -12.23, 1.75], ["Ni", -8.76, -13.98, 1.77], ["Ni", -8.76, -12.24, 0.0], ["Ni", -10.53, -12.19, 5.3], ["Ni", -8.77, -13.96, 5.29], ["Ni", -8.76, -12.22, 3.54], ["Ni", -10.5, -8.72, -1.77], ["Ni", -8.75, -10.48, -1.77], ["Ni", -8.76, -8.72, -3.53], ["Ni", -10.5, -8.7, 1.76], ["Ni", -8.75, -10.47, 1.76], ["Ni", -8.75, -8.72, -0.01], ["Ni", -10.49, -8.69, 5.3], ["Ni", -8.77, -10.44, 5.29], ["Ni", -8.76, -8.69, 3.52], ["Ni", -10.5, -8.72, 8.78], ["Ni", -8.77, -3.46, -1.79], ["Ni", -10.53, -5.21, -1.8], ["Ni", -8.77, -6.97, -1.79], ["Ni", -8.78, -12.18, 7.04], ["Ni", -10.49, -5.24, 1.77], ["Ni", -8.76, -6.95, 1.76], ["Ni", -8.76, -5.23, -0.03], ["Ni", -8.76, -6.94, 5.3], ["Ni", -10.5, -15.75, 1.75], ["Ni", -8.76, -7.02, 8.81], ["Ni", -8.74, -5.27, 7.07], ["Ni", -10.5, -1.78, 1.78], ["Ni", -8.76, -3.53, 1.77], ["Ni", -8.75, -1.76, 0.0], ["Ni", -10.49, -12.27, -1.76], ["Ni", -8.74, -3.56, 5.31], ["Ni", -8.76, -12.27, -3.52], ["Ni", -10.51, -8.73, -5.29], ["Ni", -8.76, -10.49, -5.28], ["Ni", -8.76, -15.72, 3.52], ["Ni", -7.01, -12.22, 1.77], ["Ni", -5.25, -13.97, 1.78], ["Ni", -5.25, -12.23, 0.01], ["Ni", -7.01, -12.2, 5.29], ["Ni", -5.25, -13.96, 5.29], ["Ni", -5.25, -12.21, 3.53], ["Ni", -7.01, -8.73, -1.77], ["Ni", -5.26, -10.48, -1.77], ["Ni", -5.25, -8.73, -3.53], ["Ni", -7.01, -8.71, 1.76], ["Ni", -5.26, -10.47, 1.76], ["Ni", -5.26, -8.72, -0.01], ["Ni", -7.04, -8.7, 5.28], ["Ni", -5.26, -10.45, 5.29], ["Ni", -5.27, -8.71, 3.52], ["Ni", -7.01, -8.73, 8.82], ["Ni", -5.25, -3.49, -1.78], ["Ni", -5.25, -8.73, 7.05], ["Ni", -7.01, -5.22, -1.78], ["Ni", -5.25, -6.97, -1.78], ["Ni", -5.25, -12.19, 7.04], ["Ni", -7.02, -5.24, 1.74], ["Ni", -5.26, -6.98, 1.75], ["Ni", -5.25, -5.23, -0.01], ["Ni", -7.0, -5.26, 5.32], ["Ni", -5.25, -6.99, 5.29], ["Ni", -5.27, -5.25, 3.52], ["Ni", -7.0, -15.73, 1.78], ["Ni", -5.25, -6.99, 8.82], ["Ni", -5.24, -5.26, 7.07], ["Ni", -7.01, -1.77, 1.77], ["Ni", -5.26, -3.5, 1.76], ["Ni", -5.25, -1.75, 0.0], ["Ni", -7.01, -12.25, -1.77], ["Ni", -5.26, -3.51, 5.29], ["Ni", -5.26, -12.25, -3.52], ["Ni", -7.01, -8.73, -5.29], ["Ni", -5.25, -10.49, -5.28], ["Ni", -5.25, -15.72, 3.53], ["Ni", -3.49, -12.22, 1.77], ["Ni", -1.74, -13.97, 1.77], ["Ni", -1.75, -12.23, 0.0], ["Ni", -3.49, -12.19, 5.29], ["Ni", -1.73, -13.96, 5.29], ["Ni", -1.74, -12.21, 3.54], ["Ni", -3.5, -8.73, -1.77], ["Ni", -1.74, -10.48, -1.76], ["Ni", -1.74, -8.72, -3.53], ["Ni", -3.5, -8.72, 1.76], ["Ni", -1.74, -10.47, 1.76], ["Ni", -1.74, -8.72, 0.0], ["Ni", -3.49, -8.73, 5.28], ["Ni", -1.72, -10.43, 5.3], ["Ni", -1.74, -8.72, 3.52], ["Ni", -3.48, -8.74, 8.82], ["Ni", -1.73, -3.46, -1.78], ["Ni", -3.49, -5.22, -1.78], ["Ni", -1.73, -6.97, -1.78], ["Ni", -1.71, -12.18, 7.04], ["Ni", -3.5, -5.24, 1.76], ["Ni", -1.75, -6.98, 1.75], ["Ni", -1.74, -5.23, -0.02], ["Ni", -3.5, -5.26, 5.3], ["Ni", -1.74, -7.02, 5.3], ["Ni", -1.75, -5.25, 3.54], ["Ni", -3.49, -15.73, 1.77], ["Ni", -1.74, -7.02, 8.81], ["Ni", -1.74, -5.27, 7.06], ["Ni", -3.5, -1.76, 1.77], ["Ni", -1.75, -3.5, 1.77], ["Ni", -1.75, -1.76, 0.0], ["Ni", -3.5, -12.23, -1.76], ["Ni", -1.75, -3.51, 5.3], ["Ni", -1.75, -12.23, -3.52], ["Ni", -3.49, -8.73, -5.29], ["Ni", -1.74, -10.48, -5.28], ["Ni", -1.74, -15.72, 3.52], ["Ni", -13.99, -12.22, 1.76], ["Ni", -12.24, -13.98, 1.75], ["Ni", -12.24, -12.24, 0.0], ["Ni", -13.96, -12.19, 5.3], ["Ni", -12.25, -13.95, 5.28], ["Ni", -12.24, -12.21, 3.52], ["Ni", -13.99, -8.72, -1.77], ["Ni", -12.24, -10.49, -1.77], ["Ni", -12.25, -8.72, -3.53], ["Ni", -13.98, -8.72, 1.76], ["Ni", -12.24, -10.47, 1.75], ["Ni", -12.24, -8.73, -0.01], ["Ni", -13.97, -8.72, 5.29], ["Ni", -12.24, -10.45, 5.31], ["Ni", -12.22, -8.7, 3.53], ["Ni", -13.99, -8.74, 8.8], ["Ni", -12.25, -3.47, -1.81], ["Ni", -13.96, -5.21, -1.8], ["Ni", -12.25, -6.96, -1.77], ["Ni", -13.99, -5.24, 1.76], ["Ni", -12.23, -6.97, 1.76], ["Ni", -12.25, -5.23, -0.02], ["Ni", 0.0, -5.27, 5.3], ["Ni", -12.22, -6.98, 5.3], ["Ni", -12.23, -5.25, 3.55], ["Ni", -13.99, -15.74, 1.76], ["Ni", -12.25, -7.02, 8.79], ["Ni", -12.25, -5.29, 7.04], ["Ni", -13.99, -1.76, 1.77], ["Ni", -12.24, -3.5, 1.78], ["Ni", -12.25, -1.76, -0.01], ["Ni", -13.99, -12.23, -1.76], ["Ni", -12.23, -3.54, 5.29], ["Ni", -12.23, -12.26, -3.52], ["Ni", -13.99, -8.73, -5.29], ["Ni", -12.25, -10.49, -5.28], ["Ni", -12.25, -15.73, 3.52]]}, "notes_on_the_results": {"doubts": ["In PBEsol, r²SCAN and LDA a higher range of η moves the value by over 20%.", "In LDA the value may be too high, since it would fall by over 15% if each spin's were taken less the perfect crystal's, which should be zero.", "The perfect crystal should give zero, but gives 3.1 µΩ·cm in PBEsol, 2.1 µΩ·cm in r²SCAN and 4.2 µΩ·cm in LDA, as the fit can take low transitions between a crystal's own bands for scattering. This value may be too high by about as much.", "Any ferromagnetism of this crystal is weak, depends on the functional, and may not be the real crystal's."]}, "run_times": ["relaxations with the learned potential PET-MAD, and not DFT, 4 runs (202 to 208 atoms): 27 to 40 s each on 4 vCPUs (AMD EPYC, Intel Xeon).", "PBEsol test for moments, in VASP, 4 runs (202 to 208 atoms): 2,272 to 3,498 s each on 32 vCPUs (AMD EPYC).", "PBEsol relaxation, in VASP, 4 runs (202 to 208 atoms): 1,809 to 9,170 s each on 32 vCPUs (AMD EPYC, Intel Xeon).", "r²SCAN single point with optical matrix elements, in VASP, 6 runs (202 to 208 atoms): 11,102 to 15,880 s each on 32 vCPUs (AMD EPYC, Intel Xeon).", "PBEsol single point with optical matrix elements, in VASP, 6 runs (202 to 208 atoms): 6,521 to 10,419 s each on 32 vCPUs (AMD EPYC, Intel Xeon).", "LDA single point with optical matrix elements, in VASP, 6 runs (202 to 208 atoms): 4,674 to 9,278 s each on 32 vCPUs (AMD EPYC, Intel Xeon)."]}